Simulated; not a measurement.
{"film": "amorphous In₂O₃", "defect": "one H in an oxygen vacancy", "method": "Plane-wave PAW DFT in VASP 6.6.1, with the potentials In_d, Ga_d_GW, Zn, O and H, at 450 eV, in a periodic amorphous cell of about 72 metal atoms, made self-consistent at the one k-point (¼, ¼, ¼). Each run begins with a rough one in PBEsol, which in a charged cell gives a BRMIX warning, as it starts from neutral atoms. Every run is a single point at a structure that r²SCAN relaxed in our DFT code, in a cell that a learned potential had quenched. A defect's structure is a minimum from a search about one site. It needn't be the lowest there, nor its charge the stable one. The cell has one defect for about 100 O, and a uniform background cancels any charge. Its O are matched to the perfect film's by the least movement, which also names any vacant site, and a distance from the defect is from the nearest of that site and its H. r²SCAN and LAK are meta-GGAs, and HSE06 is a screened hybrid. A shift is a core electron's binding energy, as XPS sees it, less its element's mean in the perfect cell. An initial-state shift has no hole, and is that of the depth of r²SCAN's 1s level, for the metals too. A shift with the hole comes from the cost in total energy of taking an electron from one atom's O 1s, In 3d, Ga 2p or Zn 2p shell and out of the cell, while the valence electrons relax, without spin, and the atoms and the other core electrons are held. That cost less the 1s level's depth is set against its mean over eight O, or two atoms of that metal, drawn at random from the perfect cell, and the difference is added to the initial-state shift. A defect's cell is aligned with the perfect one on the levels of the half of the atoms that lie furthest from the defect. The atoms described are any hydroxyl's O, the nearest metal to any H on metal and, where electrons are trapped, the nearby metal or pair of metals whose spheres gain most s electrons in r²SCAN. Beside an H, those must also match the metals that hold the electrons in our DFT code. If that leaves no O or no metal, the most changed one is added, which is that within 4 Å whose 1s level the defect moves most, up or down. In, Ga and Zn count as bonded to O within 2.65, 2.35 and 2.5 Å, and to H within 2.45, 2.2 and 2.25, and H to O within 1.3.", "film's_making": "The film is modelled by 7 cubic, periodic and stoichiometric cells of 180 atoms, with no surface and no hydrogen of their own. A learned potential cooled each from a melt, at 30 K/ps from 1,900 to 700 K, at no pressure. Most compositions were cooled more slowly, but those like this one then tend to crystallise. 5 more of this film's cells were dropped for beginning to crystallise. r²SCAN relaxed the cells to zero pressure, though a cube keeps a shear stress of about 1 GPa, and aged them: it put a vacancy (neutral, and +2) or a proton at each O, or a hydride beside each metal atom, relaxed, undid that and relaxed again, and kept any form that was over 0.04 eV lower with no O–O or metal–metal bond. A wider search can still find lower ones. A sputtered or ALD film isn't made so, and its structure may differ.", "known_errors": "An initial-state shift can have the wrong sign beside a defect: in our first 450 or so defects, r²SCAN's hole added 0.4 to 1.0 eV at a hydroxyl, and took 0.3 to 1.0 eV from a metal with trapped electrons, 0.2 ± 0.1 from a hydride's metal and 0.1 ± 0.2 from an O beside a vacancy. Beside a charged defect that was alone, with no free carriers, the shifts would be roughly 0.2 eV higher for each positive charge and lower for each negative one, which can be 100% of them, and that isn't added. The few drawn atoms leave the zero of the shifts with a hole unsure by about 0.04 eV, or 8% of a shift of 0.5 eV. In five defects' cells, a cutoff of 600 eV or four k-points moved r²SCAN's shifts by at most 0.01 eV, or 2% of their mean size. Between gases, such shifts were within about 5% of those of PySCF with all electrons, though each metal had only two or three gases. No larger cell was tried, and no second code has repeated a film.", "lab_check": "Against hydroxyls' measured O 1s shifts in eight crystalline hydroxides and oxyhydroxides, r²SCAN's were 14% (0.16 eV) off on average, mostly too small, which passes our bar of 25%. LAK's and HSE06's were 12% off. In amorphous InGaZnO₄, ZnGa₂O₄ and ZnAl₂O₄, seven separations of O 1s from a metal's line, less the same in that metal's own oxide, were 92% (0.23 eV) off in r²SCAN, which misses that bar, though the sources themselves scatter by 0.1 to 0.3 eV. The shifts of metal–metal bonds in GaSe and InSe had the right sign and were 33% too small, but are too few for a test. No shift at a vacancy or a hydride was checked.", "series": "XPS shifts: single H atoms in oxygen vacancies in amorphous In₂O₃", "cell": {"name": "cell 1, site 159, from a later search", "atoms_with_no_defect": "In72 O108", "side_Å": 13.46, "film's_density_g/cm³": 6.77}, "charge": "−1", "hydrogen_is": "H on metal", "metals_about_the_vacant_site_in_the_perfect_film": "In3", "atoms_within_4_Å_of_the_defect_or_described_below,_by_their_numbers_in_this_cell,_xyz_in_Å": "the vacant site: 1.70 -0.40 -1.78; H 179: 0.00 0.00 0.00; In 59: 0.80 -0.16 -3.15; In 36: -1.27 -0.98 0.90; In 56: 3.54 0.27 -2.05; In 47: 1.64 0.25 1.42; In 52: 0.89 -2.59 -0.94; O 149: 2.04 -1.65 0.53; O 72: 0.45 1.99 1.76; O 87: -0.02 -0.69 2.64; O 85: -0.28 -2.13 -2.61; O 140: -2.59 -0.63 -0.81; O 76: 3.21 1.17 0.25; O 122: -0.70 -2.98 0.45; O 109: 3.34 0.46 -4.32; O 92: 4.53 -1.74 -2.12; O 88: -1.27 0.52 -3.11; O 170: 3.47 2.45 -2.40; In 53: -0.54 3.35 0.40; O 154: 0.87 3.28 -1.07; O 83: 0.85 -0.44 -5.29; In 35: -2.88 1.30 -1.77; O 135: -2.99 -0.52 2.00; O 116: 2.21 -2.87 -4.43; O 81: -2.18 2.86 -0.70; O 128: 0.58 2.54 -3.84; O 136: 2.06 -4.17 -1.47; In 8: -2.32 -1.31 -2.91; In 16: 2.75 3.15 -0.29", "about_this_form": ["In r²SCAN this form's highest filled level lies over the conduction edge or within 0.3 eV of it, so in a larger cell the band may take its electrons.", "Its H is bonded as at charge +1, and metals nearby trap the two further electrons. Except in Ga-rich films with no In, such forms nearly always lie over their site's form at +1 in HSE06, even with the Fermi level at the conduction edge."], "atoms": [{"line": "O 1s of atom 128", "is": "the most changed O within 4 Å", "neighbours_(and_how_many_O_each_metal_has)": "In at 2.11 Å (5 O), In at 2.14 Å (6 O), In at 2.18 Å (5 O)", "from_the_defect_Å": 3.76, "in_the_perfect_film": "In at 2.15 Å (6 O), In at 2.18 Å (5 O), In at 2.29 Å (5 O), In at 2.34 Å (5 O)", "moved_from_there_Å": 0.23, "initial-state_shift_in_r²SCAN_eV": -0.37, "of_which_the_change_from_the_perfect_film_eV": -0.42, "shift_with_the_hole_eV": {"r²SCAN": -0.49, "LAK": -0.5, "HSE06": -0.54}}, {"line": "In 3d of atom 36", "is": "the nearest metal to an H on metal", "neighbours": "O at 2.09, 2.13, 2.16 and 2.19 Å; H at 1.84 Å; nearest metal In at 3.19 Å", "from_the_defect_Å": 1.84, "in_the_perfect_film": "O at 2.09, 2.11, 2.14, 2.27, 2.33 and 2.35 Å; nearest metal In at 3.00 Å", "moved_from_there_Å": 0.74, "initial-state_shift_in_r²SCAN_eV": 0.18, "of_which_the_change_from_the_perfect_film_eV": 0.03, "shift_with_the_hole_eV": {"r²SCAN": 0.04, "LAK": 0.02, "HSE06": 0.04}}, {"line": "In 3d of atom 59", "is": "a metal with a share of the trapped electrons", "neighbours": "O at 2.15, 2.17 and 2.31 Å; nearest metal In at 2.99 Å", "from_the_defect_Å": 1.66, "in_the_perfect_film": "O at 2.02, 2.07, 2.11, 2.29 and 2.60 Å; nearest metal In at 3.20 Å", "moved_from_there_Å": 0.4, "s_electrons_gained_in_r²SCAN": 0.16, "initial-state_shift_in_r²SCAN_eV": 0.35, "of_which_the_change_from_the_perfect_film_eV": 0.15, "shift_with_the_hole_eV": {"r²SCAN": -0.33, "LAK": -0.33, "HSE06": -0.36}}, {"line": "In 3d of atom 56", "is": "a metal with a share of the trapped electrons", "neighbours": "O at 2.21, 2.22, 2.24, 2.29 and 2.49 Å; nearest metal In at 2.99 Å", "from_the_defect_Å": 1.98, "in_the_perfect_film": "O at 2.10, 2.17, 2.18, 2.20, 2.32 and 2.52 Å; nearest metal In at 3.37 Å", "moved_from_there_Å": 0.17, "s_electrons_gained_in_r²SCAN": 0.06, "initial-state_shift_in_r²SCAN_eV": 0.42, "of_which_the_change_from_the_perfect_film_eV": 0.4, "shift_with_the_hole_eV": {"r²SCAN": -0.14, "LAK": -0.16, "HSE06": -0.16}}], "other_atoms_within_4_Å": {"columns": "the atom (and its neighbours), its distance from the defect in Å, its initial-state shift in r²SCAN, and the change in that from the perfect film, in eV", "rows": ["In 47 (5 O and 1 H, was 5 O) 2.18 -0.06 0.10", "In 52 (4 O, was 5 O) 2.49 0.27 0.54", "O 149 (In3) 2.65 -0.30 0.31", "O 72 (In3) 2.69 0.04 0.04", "O 87 (In4) 2.73 0.08 -0.04", "O 85 (In4) 2.75 -0.01 0.35", "O 140 (In4) 2.79 -0.10 0.04", "O 76 (In4) 2.98 0.12 0.14", "O 122 (In4) 3.10 0.37 0.10", "O 109 (In4) 3.14 0.00 -0.11", "O 92 (In3) 3.15 -0.01 0.09", "O 88 (In4) 3.38 0.13 -0.11", "O 170 (In4) 3.41 -0.43 -0.06", "In 53 (5 O) 3.42 -0.39 -0.09", "O 154 (In3) 3.56 -0.29 -0.18", "O 83 (In3) 3.61 -0.24 -0.19", "In 35 (6 O) 3.63 -0.33 -0.14", "O 135 (In3, was In4) 3.64 0.07 0.20", "O 116 (In3) 3.66 -0.39 0.01", "O 81 (In3) 3.67 -0.44 -0.24", "O 136 (In3) 3.80 -0.03 0.06", "In 8 (6 O) 3.95 -0.05 0.03", "In 16 (5 O) 3.99 -0.26 -0.03"]}, "initial-state_shifts_in_r²SCAN_of_the_cell's_107_O": {"mean_change_from_the_perfect_film_of_the_18_within_4_Å_eV": 0.0, "greatest_eV": {"here": 0.68, "at_the_same_sites_in_the_perfect_film": 0.79}, "number_over_+0.8_eV": {"here": 0, "at_the_same_sites_in_the_perfect_film": 0}}, "rough_addition_to_the_shifts_beside_the_defect_if_it_were_alone,_with_no_background_or_free_carriers,_as_a_point_charge_in_the_film's_calculated_static_permittivity_eV": -0.16, "mean_seconds_for_one_hole_on_16_vCPUs,_with_the_last_two_starting_from_r²SCAN's_orbitals": {"the start in PBEsol": 271, "r²SCAN": 420, "LAK": 656, "HSE06": 2697}, "run_times": ["r²SCAN ground state, with core levels and field gradients, in VASP, 2 runs (180 atoms): 620 to 629 s each on 16 vCPUs (AMD EPYC, Intel Xeon).", "single points with a core hole in r²SCAN, then LAK, then HSE06, in VASP, 4 runs (180 atoms): 3,809 to 4,416 s each on 16 vCPUs (AMD EPYC).", "LAK ground state, with core levels and field gradients, in VASP (180 atoms): 729 s on 16 vCPUs (AMD EPYC).", "HSE06 ground state, with core levels and field gradients, in VASP (180 atoms): 2,894 s on 16 vCPUs (Intel Xeon)."]}